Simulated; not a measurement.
{"formula": "SrIrSb2", "space_group": "Cmcm", "property": "relaxed structure and formation energy", "method": {"name": "r²SCAN+rVV10", "program": "dft"}, "notes": ["A learned potential took the relaxation's first steps, and DFT finished it. No distortion of lower symmetry was looked for, except any that an order of spins or orbitals brings, so the crystal may be unstable against one.", "The values with spin–orbit coupling rest on a further run, with no atom moved. All the others leave it out.", "The hull is built from a list of measured and predicted phases of these elements, in the same method. Most of those were relaxed by a learned potential and then loosely by DFT, which in a few left the potential's cell as it was.", "In our tests the cohesive energies of 22 transition metals missed by 0.4 eV per atom on average, and a compound carries its elements' errors in proportion.", "The states at the Fermi level are averaged over about 0.1 eV.", "A label such as Sb1 counts that element's sites, in the structure's order.", "The formation energy is relative to fcc Sr (ferromagnetic in r²SCAN+rVV10, unlike the real metal; the moments lower that metal by about 8 meV per Sr atom), fcc Ir and rhombohedral Sb."], "structure": {"cell": {"a": 4.665, "b": 18.349, "c": 4.808}, "sites": [["Sr", "4c", 0, 0.1092, 0.25], ["Ir", "4c", 0, 0.3143, 0.25], ["Sb", "4c", 0, 0.4546, 0.25], ["Sb", "4c", 0, 0.7478, 0.25]], "relaxed_in": "r²SCAN+rVV10", "before_relaxation": {"source": "a calculated one from the Alexandria database", "space_group": "Cmcm", "cell": {"a": 4.646, "b": 18.361, "c": 4.968}, "sites": [["Sr", "4c", 0, 0.1085, 0.25], ["Ir", "4c", 0, 0.3145, 0.25], ["Sb", "4c", 0, 0.4562, 0.25], ["Sb", "4c", 0, 0.7437, 0.25]]}}, "values": {"formation_energy_eV_per_atom": -0.702, "energy_above_hull_meV_per_atom": 56, "cohesive_energy_eV_per_atom": 4.48, "band_gap_eV": 0.0, "states_at_fermi_level_per_eV_per_atom": 0.4, "unenhanced_sommerfeld_coefficient_mJ_per_K2_per_mol_of_atoms": 0.95, "density_g_per_cm3": 8.45, "volume_Å3_per_atom": 25.72, "magnetic_order": "none", "formation_energy_with_spin_orbit_eV_per_atom": -0.692, "band_gap_with_spin_orbit_eV": 0.0, "states_at_fermi_level_with_spin_orbit_per_eV_per_atom": 0.4, "dimensions_of_bonding": 3, "is_polar": false, "nearest_neighbours_Å": {"Ir–Sb": 2.57, "Sr–Sb": 3.45}, "neighbours": {"Sr": "10 Sb at 3.45 to 3.67 Å and 4 Ir at 3.63 Å", "Ir": "5 Sb (1 at 2.57, 2 at 2.63 and 2 at 2.66 Å) and 4 Sr at 3.63 Å", "Sb1": "1 Ir at 2.57 Å, 2 Sb at 2.93 Å and 6 Sr (4 at 3.55 and 2 at 3.67 Å)", "Sb2": "4 Ir (2 at 2.63 and 2 at 2.66 Å), 4 Sb at 3.35 Å and 4 Sr (2 at 3.45 and 2 at 3.56 Å)"}, "lowest_mixture_of_other_formulas": [{"formula": "IrSb2", "space_group": "P2_1/c", "share_of_atoms": 0.45, "formation_energy_eV_per_atom": -0.43, "structure_is_from": "the Materials Project"}, {"formula": "Sr5Sb4", "space_group": "Cmce", "share_of_atoms": 0.45, "formation_energy_eV_per_atom": -1.254, "structure_is_by_analogy": true}, {"formula": "Ir", "share_of_atoms": 0.1}], "energy_above_that_mixture_meV_per_atom": 56}, "notes_on_the_results": {"notes": ["Another structure of this formula, one from Alexandria in space group Immm, lies 3 meV per atom below the crystal, which counts as a tie, and its volume is about 4% smaller.", "No lower state came from starting with parallel or opposed spins."], "on_the_method": {"known_error": "On compounds with a large volume per atom in our tests, it missed measured formation enthalpies by 0.06 eV per atom and volumes by 1.7% on average. Its competing phases and elements may have used any of our builds. Put on one zero, their energies agreed within 0.13 meV per atom in nine of ten, but about one magnetic run in fifty ended in another state."}}, "run_times": {"relaxation_and_ground_state": ["The learned potential PET-MAD, first guess at the structure, which DFT may not use (8 atoms): 21 s on 4 vCPUs (AMD EPYC).", "r²SCAN+rVV10 single point, 6 runs (8 atoms): from 11 s (160 k-points, light settings) to 26 s (160 k-points, spin-polarised, light settings) on 4 vCPUs (AMD EPYC), summing to 1.8 min.", "r²SCAN+rVV10 single point, 5 runs: from 8 s (16 atoms, 80 k-points, spin-polarised, light settings) to 20 s (16 atoms, 120 k-points, spin-polarised, light settings) on 16 vCPUs (AMD EPYC), summing to 64 s.", "r²SCAN+rVV10 relaxation, 2 runs (8 atoms): 12 s (216 k-points, 5 steps) and 13 s (450 k-points, 4 steps) on 16 vCPUs (AMD EPYC).", "r²SCAN+rVV10 single point with band energies (8 atoms, 216 k-points, bands at 214 k-points): 10 s on 16 vCPUs (AMD EPYC).", "r²SCAN+rVV10 single point with density of states (8 atoms, 100 k-points, 800-point k-mesh for the density of states): 10 s on 16 vCPUs (AMD EPYC).", "r²SCAN+rVV10+SOC single point with density of states (8 atoms, 100 k-points, 800-point k-mesh for the density of states): 27 s on 16 vCPUs (AMD EPYC).", "Together these used 45 vCPU-minutes."]}}